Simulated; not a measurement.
{"formula": "Mn5CrO12", "space_group": "C2/m", "property": "effective masses", "method": {"name": "r²SCAN+U+rVV10 without spin–orbit coupling or phonons, as the bare bands' conductivity masses, averaged over each edge's carriers at 300 K", "program": "The DFT code and BoltzTraP2 26.3.1"}, "notes": ["The layers lie in the ab plane.", "A carrier's mass is the harmonic mean over directions.", "The distance to the next band is the least at one k-point, among the states within 0.1 eV of the edge.", "A density-of-states mass is that of one band with both spins which would hold as many carriers.", "The moments are held in their order, which a real crystal may have lost at 300 K. Another order, even of nearly the same energy, can halve or double a heavy mass.", "Values are capped at 50 mₑ. A heavier mass is only rough, and the interpolation's noise can make it far too light.", "The calculated cell is nearly 3 copies of a smaller one. That folds the bands, so the next band can be the same one, brought from another wavevector.", "These masses can depend strongly on the U, and with the same U two codes differed by a quarter in one of our tests. Real carriers in such a crystal may hop as small polarons, which are left out.", "The remaining notes are on the crystal's structure and ground state.", "In our tests on oxides, the gap in r²SCAN with a U missed measured ones by 0.5 eV on average, and was about as often too wide as too narrow.", "r²SCAN+U+rVV10 can choose the wrong magnetic order, or give one to a crystal that really has none."], "caution": "Some of these results are doubtful; see the notes after them.", "structure": {"cell": {"a": 4.967, "b": 8.604, "c": 8.951, "beta": 100.66}, "sites": [["Mn", "2a", 0, 0, 0], ["Mn", "4g", 0, 0.3333, 0], ["Mn", "4h", 0, 0.1667, 0.5], ["Cr", "2d", 0, 0.5, 0.5], ["O", "4i", 0.1293, 0, 0.3927], ["O", "4i", 0.2977, 0, 0.8927], ["O", "8j", 0.2025, 0.1666, 0.1073], ["O", "8j", 0.1317, 0.3325, 0.3927]], "relaxed_in": "r²SCAN+U+rVV10 (U = 1.7 eV on Mn and 1 eV on Cr)", "starting_structure": "a calculated one from the Alexandria database"}, "values": {"electron_mass_mₑ": 4.2, "electron_masses_by_direction_mₑ": {"along a": 2.8, "along b": 2.8, "normal to the ab plane": "over 50"}, "electron_mass_within_layers_mₑ": 2.8, "electron_density_of_states_mass_mₑ": 4.7, "effective_density_of_conduction_states_at_300_K_per_cm3": 2.6e+20, "distance_to_the_next_conduction_band_of_its_spin_eV": 1.19, "distance_to_the_conduction_bottom_of_the_other_spin_eV": 1.59, "hole_mass_mₑ": 2.6, "hole_masses_by_direction_mₑ": {"along b": 1.7, "along a": 1.7, "normal to the ab plane": "over 50"}, "hole_mass_within_layers_mₑ": 1.7, "hole_density_of_states_mass_mₑ": 5.7, "effective_density_of_valence_states_at_300_K_per_cm3": 3.4e+20, "distance_to_the_next_valence_band_of_its_spin_eV": 0.29, "distance_to_the_valence_top_of_the_other_spin_eV": 0.52}, "ground_state": {"method": "r²SCAN+U+rVV10", "program": "dft", "energy_above_hull_meV_per_atom": 104, "magnetic_order": "ferromagnetic"}, "notes_on_the_results": {"notes": ["Electrons: 2.82 mₑ along a, 2.82 along b and 130 normal to the ab plane, with a harmonic mean of 4.18. Within the layers the harmonic mean is 2.82. Their density-of-states mass, that of one band with both spins which would hold as many carriers as all their valleys do, is 4.71 mₑ. At the edge's own wavevector, the next band of its spin lies 1.36 eV higher. Among the states within 0.1 eV of the edge, that vertical distance falls to about 1.19 eV. The other spin's edge lies about 1.59 eV higher.", "Holes: 1.71 mₑ along b, 1.72 along a and 250 normal to the ab plane, with a harmonic mean of 2.56. Within the layers the mass runs from 1.71 mₑ along b to 1.72 along a, with a harmonic mean of 1.71. Their density-of-states mass, that of one band with both spins which would hold as many carriers as all their valleys do, is 5.65 mₑ. At the edge's own wavevector, the next band of its spin lies 0.42 eV lower. Among the states within 0.1 eV of the edge, that vertical distance falls to about 0.29 eV. The other spin's edge lies about 0.52 eV lower.", "The gap of these bands, 0.67 eV, is well under HSE06's, 2.12, but HSE06 can overstate the gaps of such compounds, so either may be the nearer."], "on_the_method": {"known_error": "We have no test on magnets or on bands as narrow as its electrons', whose masses depend strongly on the functional and the U, and whose real carriers often hop as small polarons."}}, "run_times": {"this_property": ["r²SCAN+U+rVV10 single point with band energies, 6 runs (18 atoms, 256 k-points, spin-polarised): from 18 s (bands at 1 k-point) to 42 s (bands at 320 k-points) on 16 vCPUs (AMD EPYC), summing to 3.2 min.", "BoltzTraP2, band interpolation and Boltzmann transport (18 atoms, 4 bands, 615 irreducible k-points): 8 s on 4 vCPUs (AMD EPYC).", "Together these used 52 vCPU-minutes."]}}